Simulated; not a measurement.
{"formula": "YbIrGe3", "space_group": "I4mm", "property": "Mössbauer parameters", "of": {"nucleus": "193Ir"}, "method": {"name": "r²SCAN", "program": "dft", "known_error": "These runs use's own PAW data, which differ from the ground state's."}, "notes": ["Spin–orbit coupling is left out, which can move the gradients at and beside Yb and Ir. In our tests it moved some heavy elements' by next to nothing, and Bi's in Bi₂Se₃ by over half.", "The line was fitted to shifts from −2.26 to +0.26 mm/s, so one outside that range may be further off.", "The remaining notes are on the crystal's structure and ground state.", "r²SCAN binds trivalent Yb too weakly, by about 0.6 eV for each Yb atom beyond its usual error, and divalent YbCl₂ by 0.4, in our tests against measurement. It also puts Yb's filled 4f levels too high, which narrows the gap of a compound of divalent Yb or closes it."], "caution": "The crystal's structure or ground state is in some doubt; see the notes after the results.", "structure": {"cell": {"a": 4.373, "c": 9.983}, "sites": [["Yb", "2a", 0, 0, 0], ["Ir", "2a", 0, 0, 0.3475], ["Ge", "2a", 0, 0, 0.5835], ["Ge", "4b", 0, 0.5, 0.2404]], "relaxed_in": "r²SCAN", "starting_structure": "a calculated one from the Open Quantum Materials Database"}, "values": {"sites": {"Ir": {"isomer_shift_mm_per_s": 0.27, "quadrupole_splitting_mm_per_s": -0.76, "Vzz_1e21_V_per_m2": -4.91, "asymmetry": 0, "Vzz_axis": "along c (towards a neighbouring Ge)"}}}, "ground_state": {"method": "r²SCAN", "program": "dft", "energy_above_hull_meV_per_atom": 24, "magnetic_order": "none"}, "notes_on_the_results": {"notes": ["The parameters are for atoms at rest. Velocities are for the γ ray of 73 keV. The splitting has the sign of eQVzz, for the ground level's tabulated quadrupole moment Q of +751 mb (Stone, IAEA, INDC(NDS)-0833, 2021).", "By Löwdin's projections in the DFT code, Ir's d orbitals hold 8.10 electrons, and dxy + dx²−y² − (dxz + dyz)/2 − dz² is −0.05, with z along the axis of Vzz. These counts move charge from anions to cations, so they compare only between sites with like neighbours, and to about 0.03 electron. A positive imbalance makes Vzz more positive, but uneven p orbitals, which aren't counted, often outweigh it.", "The isomer shift is against Ir metal, from the density at the nucleus by a straight line that is fitted to the measured shifts of 7 sites. So few sites make the known error itself unsure, and five of them are complex ions, which we calculated in salts of our own choice.", "The remaining notes are on the crystal's structure and ground state.", "Spin–orbit coupling takes the ground state's density of states at the Fermi level from 0.44 to 0.78 per eV per atom. So large a change may come from a sharp peak, and is then unreliable."]}, "run_times": {"this_property": ["r²SCAN single point with electric field gradients (5 atoms, 4,500 k-points): 2.4 min on 4 vCPUs (Intel Xeon).", "r²SCAN single point with electric field gradients on a coarser k-mesh as a check (5 atoms, 2,025 k-points): 34 s on 4 vCPUs (Intel Xeon).", "r²SCAN single point (5 atoms, 972 k-points): 40 s on 4 vCPUs (Intel Xeon).", "Together these used 15 vCPU-minutes."]}}